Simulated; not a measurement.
{"formula": "BaIrZn2Al", "space_group": "P4/mmm", "property": "orbital make-up of the electronic states", "method": {"name": "r²SCAN, with Löwdin's projections of the states", "program": "our DFT code", "known_error": "In our tests on 61 crystals, our DFT code and VASP agreed within 0.05 eV on a centre and 1 point on a share nine times in ten, but another choice of orbitals often changes a share by 10 to 60% of itself, and typically moves a centre by 0.1 eV, or by 0.3 for an early metal's d and 0.7 for a metal's p."}, "notes": ["Our DFT code projects the states on free atoms' orbitals, made orthogonal by Löwdin's method, and our own script averages over energy, so counts and shares are approximate.", "A shell's centre is the mean energy of the middle 80% of its filled states, over all its element's atoms, and its marks are the means around their 10% and 90% points. Its count includes its share of the bonds, so a formally empty shell has one too.", "In our tests against measurement (in arXiv:1505.05245 and arXiv:2007.11150), r²SCAN put the d states of Zn and Cd 1.6 to 3.2 eV too high.", "Energies are from the Fermi level, and states are counted down to −12 eV, or −17 for Ba 5p, Zn 3d and Al 3p. A shell may have gaps between its marks, so its centre is a mean and needn't be a level. Weight in a distant band can pull a mark far out, and the centre too.", "Densities of states are of both spins, and are converged to about 5%, except beside narrow peaks and in dips. Those at the Fermi level are averaged over about 0.1 eV, so beside a steep edge they take in its tail.", "The rest of the states lies in shells that aren't named, such as most elements' outer s, or in no orbital, as between the atoms. Most metals' empty p shells aren't projected on, so their neighbours' counts and shares take in part of that weight.", "The empty d shell of Ba is projected on for the shares, and not for the counts.", "The d shell of Ba is wide enough to take in part of the neighbours' states, so its weight at the Fermi level can be too high.", "These states are calculated without spin–orbit coupling, which would split Ba 5p and Ir 5d."], "structure": {"cell": {"a": 4.932, "c": 4.728}, "sites": [["Ba", "1a", 0, 0, 0], ["Ir", "1d", 0.5, 0.5, 0.5], ["Zn", "2e", 0, 0.5, 0.5], ["Al", "1c", 0.5, 0.5, 0]], "relaxed_in": "r²SCAN", "starting_structure": "a calculated one from the Alexandria database"}, "values": {"filled_shells": {"Ba 5p": {"electrons_per_atom": 6.0, "centre_eV": -14.32, "lower_mark_eV": -14.4, "upper_mark_eV": -14.2}, "Ir 5d": {"electrons_per_atom": 8.5, "centre_eV": -3.17, "lower_mark_eV": -5.1, "upper_mark_eV": -2.1}, "Zn 3d": {"electrons_per_atom": 10.0, "centre_eV": -7.25, "lower_mark_eV": -7.5, "upper_mark_eV": -7.0}, "Al 3p": {"electrons_per_atom": 2.6, "centre_eV": -2.78, "lower_mark_eV": -6.7, "upper_mark_eV": -0.7}}, "states_at_the_fermi_level_per_eV_per_atom": 0.27, "mean_states_per_eV_per_atom_in_ranges_from_the_fermi_level": {"−1.5 to 0 eV": 0.29, "−0.3 to 0 eV": 0.19, "0 to 0.3 eV": 0.42, "0 to 1.5 eV": 0.39}, "shares_at_the_fermi_level_percent": {"Ba 5d": 59, "Al 3p": 14, "Ir 5d": 11, "Zn 3d": 1, "the rest": 16}, "states_at_the_fermi_level_per_eV_per_atom_of_its_element": {"Ba 5d": 0.78, "Ir 5d": 0.14, "Zn 3d": 0.007, "Al 3p": 0.18}}, "ground_state": {"method": "r²SCAN", "program": "our DFT code", "energy_above_hull_meV_per_atom": 53, "magnetic_order": "none"}, "notes_on_the_results": {"notes": ["Within 1.5 eV of the Fermi level the density of states, per eV and atom and averaged over about 0.1 eV, is highest (0.66) at the upper end of that range. Within 1.5 eV of the Fermi level it is lowest (0.15) at +0.95 eV."]}, "run_times": {"this_property": ["Our DFT code, r²SCAN single point with density of states, 2 runs (5 atoms, 392 k-points, 2,366-point k-mesh for the density of states): 38 to 48 s each on 4 vCPUs (Intel Xeon).", "Of these, the runs added for the analysis of the shells (methods run: r²SCAN) used 2.5 vCPU-minutes.", "Of these, the runs added for the analysis of the Fermi level (methods run: r²SCAN) used 3.2 vCPU-minutes.", "A calculation may also rest on runs that weren't added for it."]}}